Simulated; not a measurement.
{"formula": "BiNiV2O8", "space_group": "P-3m1", "property": "Bader charges", "method": {"name": "r²SCAN+U (U = 2.4 eV on Ni and 1 eV on V), with Bader's analysis of the density", "program": "our DFT code", "known_error": "In our tests on over 100 crystals, our DFT code's and VASP's mean charges of an element differed by 0.01 e in the median, and by about 0.3 e at most, in perchlorates, where our DFT code's match a calculation with all the electrons."}, "notes": ["Sites are numbered by element in the order of the structure's list, and are given only where an element's atoms differ by 0.05 e or more.", "A Bader charge is not an oxidation state: in a salt it's usually smaller, and in an alloy it also counts how the atoms share the space.", "Our own script averages the atoms' charges, and gives any maximum of the density on a bond between two like atoms of a non-metal or metalloid to those atoms.", "The values leave out spin–orbit coupling.", "The remaining notes are on the crystal's structure and ground state.", "In our tests on oxides of divalent Mn or Ni, the gap in r²SCAN with a U was mostly too narrow, by up to 1.8 eV.", "r²SCAN+U can choose the wrong magnetic order, or give one to a crystal that really has none."], "structure": {"cell": {"a": 5.649, "c": 5.991}, "sites": [["Bi", "1a", 0, 0, 0], ["Ni", "1b", 0, 0, 0.5], ["V", "2d", "1/3", "2/3", 0.203], ["O", "2d", "1/3", "2/3", 0.9351], ["O", "6i", 0.1596, 0.8404, 0.2797]], "relaxed_in": "r²SCAN+U (U = 2.4 eV on Ni and 1 eV on V)", "starting_structure": "a calculated one from the Alexandria database"}, "values": {"mean_charges_e": {"Bi": 2.21, "Ni": 1.45, "V": 2.27, "O": -1.03}, "charges_of_unlike_sites_e": {"O1": -0.87, "O2": -1.08}, "mean_basin_volumes_Å3": {"Bi": 15.8, "Ni": 8.8, "V": 7.8, "O": 15.4}}, "ground_state": {"method": "r²SCAN+U", "program": "our DFT code", "energy_above_hull_meV_per_atom": 142, "magnetic_order": "ferromagnetic"}, "run_times": {"this_property": ["Our DFT code, r²SCAN+U single point with Bader charges (12 atoms, 336 k-points, spin-polarised): 54 s on 4 vCPUs (AMD EPYC)."]}}